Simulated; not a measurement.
{"formula": "La2Ag2O2TeSe", "space_group": "P4mm", "property": "point defect", "of": {"defect": "F on Te's site"}, "method": {"name": "HSE06 supercell at one k-point, with the atoms held where r²SCAN left them after a search in PBEsol, and corrected for its size", "program": "VASP 6.6.1, with our DFT code for the band gap and the permittivities, and pydefect 0.10.1 for the correction"}, "notes": ["Charges from +1 to −1 were calculated, in a supercell of 64 atoms whose images lie 11.8 Å apart. There, at one mean-value k-point, away from Γ, VASP relaxed eleven defect structures with PBEsol, and then, with r²SCAN, the best at each charge that the defect held. A relaxation stops, often at its first step in the second functional, once it is predicted to gain under 4 meV more in the first or 8 meV in the second, and that gain is counted. One that runs out of steps may have up to 50 meV left. The size correction (after Kumagai and Oba) uses a static permittivity of 17 to 23 by axis.", "Only the nearest neighbours are listed, so longer bonds may be left out.", "The remaining notes are on the crystal's structure and ground state.", "r²SCAN puts Cu's and Ag's filled d levels too high, so such a compound's gap is typically 0.6 to 1.1 eV too narrow, and can close.", "With spin–orbit coupling a gap in r²SCAN is usually too narrow, so it needn't be nearer the real one than the gap without."], "values": {"host_band_gap_eV": 2.05, "stable_charges": [1, -1], "further_charges_may_be_stable": true, "transition_levels": [{"charges": "+1/-1", "above_valence_band_eV": 0.88, "below_conduction_band_eV": 1.17}]}, "structure": {"cell": {"a": 4.183, "c": 9.701}, "sites": [["Ag", "2c", 0.5, 0, 0], ["La", "1a", 0, 0, 0.3555], ["La", "1b", 0.5, 0.5, 0.5995], ["O", "2c", 0.5, 0, 0.4788], ["Te", "1a", 0, 0, 0.7943], ["Se", "1b", 0.5, 0.5, 0.1888]], "relaxed_in": "r²SCAN", "starting_structure": "a calculated one from the Open Quantum Materials Database"}, "ground_state": {"method": "r²SCAN", "program": "our DFT code", "energy_above_hull_meV_per_atom": 3, "magnetic_order": "none"}, "notes_on_the_results": {"notes": ["VASP then ran HSE06 on three of the defect's structures and on the perfect cell, with the atoms held. Those are the states that were stable in r²SCAN or might become so, and the hybrid hasn't tested any other charge. The valence-band top is the perfect cell's highest level, moved by r²SCAN's step from its k-point to the true top, and the gap of 2.0 eV is HSE06's by our DFT code. These values leave out spin–orbit coupling, which narrows the ground state's gap by 0.19 eV.", "As the Fermi level rises through the gap, the defect's charge goes from +1 to −1. (+1/−1) lies 0.88 eV above the valence-band top and 1.17 eV below the conduction-band bottom. It takes more than one electron at once, but there the charge 0 lies 0.03 eV higher, so near that a negative U isn't shown.", "Counting from the valence-band top, the study from r²SCAN's energies, in the same gap, has (+1/−1) at 0.79 eV.", "At a charge of +1, it has 4 La at 2.57 to 3.59 Å and 3 O at 2.71 to 3.05 Å, where Te had 4 Ag at 2.89 Å and 4 La at 3.51 Å (of which 4 Ag are now 3.42 to 4.19 Å away), and lies 1.2 Å off the site. At a charge of −1, it has 4 O at 2.59 to 2.92 Å, 5 La at 2.68 to 3.19 Å and 2 Ag at 3.04 Å, where Te had 4 Ag at 2.89 Å and 4 La at 3.51 Å (of which 2 Ag are now 4.12 to 4.40 Å away), and lies 1.5 Å off the site, and 2 Ag atoms have moved 1.0 Å towards the defect's site."], "on_the_method": {"known_error": "Twenty donors' levels were 0.13 eV from measured ones on average, but the eight deeper than 0.1 eV were 0.3 off and the worst 1.2."}}, "run_times": {"this_property": ["Our DFT code, r²SCAN single point (8 atoms, 64 k-points): 11 s on 4 vCPUs (AMD EPYC).", "Our DFT code, HSE06 single point with band energies (8 atoms, 64 k-points, bands at 1 k-point): 46 s on 16 vCPUs (AMD EPYC).", "Our DFT code, r²SCAN single point with band energies (8 atoms, 147 k-points, bands at 4 k-points): 12 s on 4 vCPUs (AMD EPYC).", "Our DFT code, r²SCAN DFPT Γ-point phonons, permittivity and Born charges with their ground state (8 atoms, 100 k-points, further k-points of its own for the field's response): 39 s on 16 vCPUs (AMD EPYC).", "pydefect, finite-size charge corrections, 12 runs: 2 to 3 s each on 4 vCPUs, summing to 25 s.", "Its runs, timed or not, include those on the perfect crystal, and the semilocal search for the defect's structures."]}}